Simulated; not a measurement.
{"formula": "OsP4", "space_group": "P-1", "property": "orbital make-up of the electronic states", "method": {"name": "r²SCAN, with Löwdin's projections of the states", "program": "our DFT code", "known_error": "In our tests on 61 crystals, our DFT code and VASP agreed within 0.05 eV on a centre and 1 point on a share nine times in ten, but another choice of orbitals often changes a share by 10 to 60% of itself, and typically moves a centre by 0.1 eV, or by 0.3 for an early metal's d and 0.7 for a metal's p."}, "notes": ["Our DFT code projects the states on free atoms' orbitals, made orthogonal by Löwdin's method, and our own script averages over energy, so counts and shares are approximate.", "A shell's centre is the mean energy of the middle 80% of its filled states, over all its element's atoms, and its marks are the means around their 10% and 90% points. Its count includes its share of the bonds, so a formally empty shell has one too.", "Energies are from the valence-band top, and states are counted down to −12 eV, or −17 for P 3p. A shell may have gaps between its marks, so its centre is a mean and needn't be a level. Weight in a distant band can pull a mark far out, and the centre too.", "The shares of the highest filled and the lowest empty state are means over any states that are degenerate with them. Those within 0.3 eV can differ, since a flatter band nearby can outweigh that state.", "The rest of the states lies in shells that aren't named, such as most elements' outer s, or in no orbital, as between the atoms. Most metals' empty p shells aren't projected on, so their neighbours' counts and shares take in part of that weight.", "These states are calculated without spin–orbit coupling, which would split Os 5d.", "The remaining notes are on the crystal's structure and ground state.", "The gap in r²SCAN is typically 20 to 30% too narrow, by our tests."], "values": {"filled_shells": {"Os 5d": {"electrons_per_atom": 7.2, "centre_eV": -2.57, "lower_mark_eV": -6.1, "upper_mark_eV": -0.7}, "P 3p": {"electrons_per_atom": 3.4, "centre_eV": -4.69, "lower_mark_eV": -10.2, "upper_mark_eV": -1.4}}, "shares_within_0.3_eV_of_the_valence_band_top_percent": {"Os 5d": 52, "P 3p": 38, "the rest": 10}, "shares_within_0.3_eV_of_the_conduction_band_bottom_percent": {"P 3p": 47, "Os 5d": 24, "the rest": 29}, "shares_of_the_highest_filled_state_percent": {"Os 5d": 47, "P 3p": 44, "the rest": 9}, "shares_of_the_lowest_empty_state_percent": {"P 3p": 52, "Os 5d": 23, "the rest": 25}}, "structure": {"cell": {"a": 4.735, "b": 7.177, "c": 7.567, "alpha": 111.22, "beta": 90.36, "gamma": 100.45}, "sites": [["Os", "1a", 0, 0, 0], ["Os", "2i", 0.0594, 0.6281, 0.3284], ["P", "2i", 0.1788, 0.1615, 0.7849], ["P", "2i", 0.2057, 0.7037, 0.8767], ["P", "2i", 0.2724, 0.4271, 0.4509], ["P", "2i", 0.3412, 0.9138, 0.5611], ["P", "2i", 0.3915, 0.1701, 0.2311], ["P", "2i", 0.4008, 0.6334, 0.1007]], "relaxed_in": "r²SCAN", "starting_structure": "a calculated one from the Materials Project"}, "ground_state": {"method": "r²SCAN", "program": "our DFT code", "energy_above_hull_meV_per_atom": 0, "magnetic_order": "none"}, "run_times": {"this_property": ["Our DFT code, r²SCAN single point with density of states (15 atoms, 96 k-points, 864-point k-mesh for the density of states): 39 s on 16 vCPUs (AMD EPYC)."]}}